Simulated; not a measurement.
{"formula": "Sr2ScUS6", "space_group": "P2_1/c", "property": "magnetic ground state among collinear orders", "method": {"name": "r²SCAN", "program": "dft", "known_error": "On compounds of Ce, Yb and the actinides in our tests, it told rightly whether a magnet has a net moment or is an antiferromagnet in 29 of 41, and gave moments to 30 of 43 that have no magnetic order. Its competing phases and elements may have used any of our builds. Put on one zero, their energies agreed within 0.13 meV per atom in nine of ten, but about one magnetic run in fifty ended in another state."}, "notes": ["The moments are spins alone, and a site's is that within a sphere whose radius is about 0.4 of its atom's shortest bond.", "A label such as S1 counts that element's sites, in the structure's order.", "The values with spin–orbit coupling rest on a further run, with no atom moved and the spins started along c. All the others leave it out. A small change in an actinide's spin doesn't show that the coupling matters little.", "A partly filled 5f shell has several states in r²SCAN, and a calculation can end in one that is up to 0.1 eV per atom above the lowest, with another gap and another ranking of the magnetic orders.", "The moments on uranium are the spins alone, without the orbital moment, which opposes the spin and is usually as large or larger. The real moments on uranium, and their order, may be quite different, or they may vanish.", "r²SCAN puts the filled 5f levels of uranium too high and the empty ones too low, so the real gap may be much wider than r²SCAN's.", "With spin–orbit coupling a gap in r²SCAN is usually too narrow, so it needn't be nearer the real one than the gap without."], "caution": "Some of these results are doubtful; see the notes after them.", "structure": {"cell": {"a": 6.838, "b": 7.254, "c": 12, "beta": 124.29}, "sites": [["Sr", "4e", 0.2238, 0.0775, 0.7484], ["Sc", "2a", 0, 0, 0], ["U", "2d", 0.5, 0, 0.5], ["S", "4e", 0.1398, 0.1982, 0.4481], ["S", "4e", 0.2534, 0.6961, 0.4477], ["S", "4e", 0.349, 0.0254, 0.2476]], "relaxed_in": "r²SCAN", "starting_structure": "a calculated one from the Alexandria database"}, "values": {"magnetic_order": "antiferromagnetic", "kind_of_order_is_decided_in_this_method": true, "net_moment_μB_per_formula_unit": 0.0, "site_moments_μB": {"U": [1.17, -1.17], "S1": [0.04, -0.04], "S2": [0.03, -0.03], "S3": [0.04, -0.04]}, "with_spin_orbit": {"sizes_of_spin_moments_μB": {"U": 1.07}}, "without_it_on_the_same_k_points": {"sizes_of_spin_moments_μB": {"U": 1.17}}, "list_of_orders": [{"order": "the ground state's order (spins opposed in all of the U–U pairs at 6.84 Å, none at 7.01 Å, all at 7.05 Å and none at 7.25 Å)", "energy_meV_per_magnetic_atom": -1.7}, {"order": "spins opposed in all of the U–U pairs at 6.84 Å, all at 7.01 Å, none at 7.05 Å and none at 7.25 Å", "energy_meV_per_magnetic_atom": -1.6}, {"order": "spins opposed in none of the U–U pairs at 6.84 Å, half at 7.01 Å, half at 7.05 Å and all at 7.25 Å", "energy_meV_per_magnetic_atom": -1.5}, {"order": "spins opposed in all of the U–U pairs at 6.84 Å, half at 7.01 Å, half at 7.05 Å and none at 7.25 Å", "energy_meV_per_magnetic_atom": -1.3}, {"order": "parallel spins", "energy_meV_per_magnetic_atom": 0}]}, "ground_state": {"method": "r²SCAN", "program": "dft", "energy_above_hull_meV_per_atom": 0}, "notes_on_the_results": {"notes": ["By their coarse meshes of k-points, the list's energies can be several meV off.", "Spins are opposed in all of the U–U pairs at 6.84 Å and in none at 7.01 Å. The spins form alternating (100) layers, 5.6 Å apart. With its spins parallel, the net moment is 1.00 μB per formula unit, which counts the spin outside the spheres too.", "This is the lowest state found from nine collinear starts. The list's distances and energies, per U, are from rougher runs with fewer k-points, on the structure relaxed from parallel spins. With the full k-points, and relaxed only where that promised a gain, this state lies 1.7 meV per U below parallel spins. Relaxing this order promised next to no gain, so its structure is the one to which the parallel start relaxed. The list leaves out further states, from −0.9 up.", "The ground state's band edges weren't searched for again with spin–orbit coupling, so its gap with that may be too wide."]}}